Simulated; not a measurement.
{"material": "amorphous P₂O₅ on 4H-SiC", "family": "amorphous insulators on GaN and silicon carbide", "design": {"channel": "4H-SiC", "host": "P", "guest": null, "share": 0.3, "nitrogen": 0}, "what": "band alignment of amorphous P₂O₅ on 4H-SiC(0001)", "method": "The line-up is the mean of 10 stacks in r²SCAN, and the insulator's edges are the median of 6 vibrating cells in dielectric-dependent PBE0. All were quenched with the learned potential PET-MAD. The channel's edges are HSE06's, with spin–orbit coupling. The code is our DFT code, but for the channel's lattice and spin–orbit shift and the permittivity, which are VASP's. The interfaces are abrupt, with no interlayer. A stack has a gap if r²SCAN gives it over 0.3 eV at its one k-point. The others are averaged in, and the barriers are unsound if they are the majority. The optical permittivity is from r²SCAN in VASP.", "check_against_measurements": {"summary": "Barriers for holes were compared with 18 photoemission values from three groups, mostly of simple oxides on GaN. A change of insulator within one group's values was 0.63 eV off, against 1.03 eV for predicting no change, but among the metal oxides alone it was hardly better than predicting no change. Barriers for electrons failed the same check (1.6 eV off, no better than no change), and oxynitrides, the interface's own dipole and the other properties are unchecked.", "properties": {"barrier for holes": {"bar": "missed, with an error in a change of 0.63 eV, where 0.5 was allowed and predicting no change gives 1.03", "least_change_taken_as_resolved": "0.65 eV"}}, "failed": {"barrier for electrons": "an error in a change of 1.63 eV, against a bar of 0.50 and 1.60 for predicting no change"}}, "known_limit": "Against 12 measured cases on GaN and SiC, ten of this method's conduction edges were within about 0.8 eV, as often high as low. MgO's was about 3 eV too low, and that of an oxide of Al and Ti 1.5 eV too high. So a change in the barrier for electrons between insulators was no better than predicting none.", "caveats": ["By our own rule, a cell is partly crystallised if its cations' strongest Bragg peak is over half a perfect crystal's. Glassy ones have 0.15 to 0.4 of it, and some lie between.", "The hybrid's gaps of these glasses can miss those of real films by about 2 eV either way. Silica's is 9.9 eV against a measured 8.9 (Afanas'ev and Stesmans, 2000), and MgO's barriers on GaN are 2.3 eV for holes and 0.1 for electrons, against a measured 1.2 and 2.8 (Supardan and colleagues, 2019)."], "percent_of_stacks_with_a_gap": 30.0, "channel_gap_ev": 3.137, "values": {"electron_barrier_ev": null, "hole_barrier_ev": null, "insulator_gap_ev": 8.908, "density_g_cm3": 1.923, "optical_permittivity": 1.993}, "standard_errors_of_sampling": {"electron_barrier_ev": 0.337, "hole_barrier_ev": 0.353, "insulator_gap_ev": 0.166, "density_g_cm3": 0.064, "optical_permittivity": 0.037}, "partly_crystallised_but_counted_with_the_rest": {"stacks": "0 of 10", "cells_of_the_glass": "0 of 6"}, "definitions": "The barrier for holes is the channel's valence edge less the insulator's, and that for electrons is the insulator's conduction edge less the channel's. By our own rule, the glass's valence edge passes over one filled level for every 20 anions, which in oxides usually puts it 0.2 to 0.7 eV under the highest, and with nitrogen can put it further. Its conduction edge passes over up to as many empty levels that are spread over fewer than ten atoms.", "notes_on_the_results": {"why_null": "Most of this design's stacks have no gap, so charge can cross their interfaces and pin the line-up. The mean barriers are left null, as are those of each stack with no gap."}, "run_times": ["r²SCAN and HSE06 on the channel's crystal in our DFT code (8 atoms): 8 s on 16 vCPUs (Intel Xeon).", "melt, quench and vibrations of the glass with PET-MAD, 6 runs (112 atoms): 2,227 to 4,585 s each on 4 vCPUs (AMD EPYC).", "r²SCAN relaxation of the glass in our DFT code, 6 runs (112 atoms): 419 to 1,302 s each on 16 vCPUs (AMD EPYC, Intel Xeon).", "levels of the glass in our DFT code, once with HSE06 and twice with dielectric-dependent PBE0, 6 runs (112 atoms): 231 to 445 s each on 16 vCPUs (AMD EPYC, Intel Xeon).", "melt and quench of the insulator on the channel with PET-MAD, 10 runs (285 atoms): 599 to 1,990 s each on 16 vCPUs (AMD EPYC, Intel Xeon).", "r²SCAN relaxation of the stack in our DFT code, 10 runs (381 atoms): 326 to 867 s each on 16 vCPUs (AMD EPYC, Intel Xeon)."]}